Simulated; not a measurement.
{"title": "PH₃(g) → PH₂* + H*, at the two atoms of one dimer (bare As and bare As) on GaAs(001)-β2(2×4)", "sort": "dissociative adsorption", "process": "epitaxy on GaAs from the vapour, or its doping, pretreatment or contamination", "equation": "PH₃(g) → PH₂* + H*", "surface": "GaAs(001)-β2(2×4): two As dimers on top and one in a trench. It is clean. The site is the two atoms of one dimer (As and As), which are bare. That dimer is a top one. In the equation, * marks a group on the surface.", "molecules": ["phosphine"], "series": [{"series": "dissociative adsorption, as the face changes (reaction: PH₃(g) → PH₂* + H*; crystal: GaAs; cover of the other sites: none)", "what_changes": "the face", "here": "(001)-β2(2×4), at the two atoms of one dimer (bare As and bare As)"}, {"series": "dissociative adsorption, as the reaction changes (crystal: GaAs; face: (001)-β2(2×4); cover of the other sites: none; at the two atoms of one dimer (bare As and bare As))", "what_changes": "the reaction", "here": "PH₃(g) → PH₂* + H*"}, {"series": "dissociative adsorption, as the crystal changes (reaction: PH₃(g) → PH₂* + H*; face: (001)-β2(2×4); cover of the other sites: none; at the two atoms of one dimer (bare As and bare As))", "what_changes": "the crystal", "here": "GaAs"}, {"series": "dissociative adsorption, as the site changes (reaction: PH₃(g) → PH₂* + H*; crystal: GaAs; face: (001)-β2(2×4); cover of the other sites: none)", "what_changes": "the site", "here": "at the two atoms of one dimer (bare As and bare As)"}], "method": {"slab": "The slab has 7 atomic layers, and was built at the bulk's r²SCAN+rVV10 lattice constants. Its lowest two layers are held, as is the underside's ending of H on three dangling bonds in four. The top's reconstruction and cover were chosen, and weren't tested against others. For this record DFT relaxed all but the 56 held atoms of the slab's 124 (Ga₄₄As₅₆H₂₄), in a periodic cell of 15.97 by 15.97 Å at 90° (2.55 nm²) that is 25 Å high.", "dft": "Plane-wave PAW DFT in our DFT code, with a cutoff of 510 eV (around which the plane waves fade out), the single k-point (0.25, 0.25), Gaussian smearing of 0.02 eV and a dipole correction. Each gas is one molecule in a box, at the same cutoff. Structures were converged on r²SCAN+rVV10's own forces, to 0.03 eV/Å unless a doubt says otherwise, by our optimiser, in which a learned potential only chooses the next point. Each energy is then a single point with a search for lower electronic states, magnetic ones included. The values in HSE06-D3(BJ), rev-vdW-DF2, RPBE and ωB97M-V are such single points on r²SCAN+rVV10's structures, and not those methods' own minima or saddles. RPBE has no dispersion term, so can put a state that dispersion binds, as it does a large adsorbed molecule, far too high.", "search": "Paths were searched with the potential PET-MAD (PET-MAD-S 1.6, learned from r²SCAN without spin), with D3(BJ) added. From 2 choices of reacting atoms it relaxed 112 poses with the bonds half made, tried to climb from 19 of them to saddles, and drove the bonds from 10 other starts, and found 10 paths, repeats included. 2 of the lowest paths were then tried in DFT. The record gives one that runs downhill from the gas if there is one, and otherwise the lowest, preferring those without side reactions. Each saddle has a negative curvature in DFT, and was followed down on both sides. A lower path, or another reaction altogether, may exist. Any barrier between the gas and the path's start wasn't searched for in DFT.", "zero_point_terms": "They are harmonic, from the vibrations of 10 atoms at and around the reacting bonds, with all the others held. Each is for r²SCAN+rVV10's own states, and needn't suit a method whose value is between others.", "warnings": "The optimiser's points go through the program's interface for dynamics, which can warn of a trajectory's energy whenever the search jumps to an unrelated structure. A real change of electronic state at a given structure shows against its single point, and is then listed as a doubt."}, "known_errors": ["This sort of step missed our check against measurements. Against 3 measured activation energies of hydrides' and HCl's sticking on Si(001) and Ge(001), with zero-point terms added and the lowest of our mechanisms for each, r²SCAN+rVV10 was off by 0.33 eV on average (98% of their mean size), and too low in each. On the same structures the error was 0.26 eV (77%) in HSE06-D3(BJ), 0.21 eV (62%) in rev-vdW-DF2, 0.19 eV (57%) in RPBE. An apparent activation energy of sticking is only a rough measure of the saddle's energy from the gas.", "In 94 random steps of this kind, a second search with two to four times the tries found a path more than 0.1 eV lower, or one with no barrier, in 6, where barriers averaged 1.0 eV. Six slower ones hadn't ended, and neither search can find a mechanism that wasn't among its routes.", "On our structures, mostly of non-metals, VASP's single points repeated 133 of r²SCAN+rVV10's barriers to 0.008 eV on average (1% of their mean size), and 159 reaction energies to 0.012 eV (1%). A finer k-mesh moved such values by under 0.01 eV on average (under 1%), and by 0.17 eV at most.", "Energies are electronic ones, extrapolated to no smearing, with no zero-point, thermal or entropy terms and no spin–orbit coupling. They hold for this slab and coverage, and the slab's size wasn't varied for this case."], "reacting_bonds": {"site_and_mechanism": "PH₂ goes to a surface As atom and H to the other", "bonds_to_form": ["P125–As4", "H126–As6"], "bonds_to_break": ["P125–H126"], "bonds_free_to_break_or_stay": ["As4–As6"]}, "outcome": "Two saddles were found on the path.", "values": [{"quantity": "barrier", "definition": "The energy of saddle 2 less that of the path's start. It's the path's largest rise from a minimum to a later saddle. In ωB97M-V, another of the path's saddles or minima gives a larger value, which is the one given.", "eV": {"r²SCAN+rVV10": 1.6, "HSE06-D3(BJ)": 1.63, "rev-vdW-DF2": 1.42, "RPBE": 1.42, "ωB97M-V": 1.84}, "agreement": "The slab's 4 methods with dispersion span 0.42 eV, or 26% of r²SCAN+rVV10's value.", "zero_point_term_to_add_eV": {"r²SCAN+rVV10": -0.05}}, {"quantity": "saddle's energy from the gas", "definition": "The energy of saddle 2 less that of the reactants apart. It's negative where the saddle lies below the gas's level.", "eV": {"r²SCAN+rVV10": 0.8, "HSE06-D3(BJ)": 0.7, "rev-vdW-DF2": 0.8, "RPBE": 1.27, "ωB97M-V": 1.06}, "agreement": "The slab's 4 methods with dispersion agree on the sign, and span 0.36 eV, or 45% of r²SCAN+rVV10's value. RPBE, without dispersion, has the same sign as r²SCAN+rVV10.", "zero_point_term_to_add_eV": {"r²SCAN+rVV10": 0.02}}, {"quantity": "reverse barrier", "definition": "The energy of saddle 1 less that of intermediate 2. It's the largest such rise on the way back from the path's end.", "eV": {"r²SCAN+rVV10": 1.09, "HSE06-D3(BJ)": 1.18, "rev-vdW-DF2": 1.03, "RPBE": 1.02, "ωB97M-V": 1.49}, "agreement": "The slab's 4 methods with dispersion span 0.46 eV, or 42% of r²SCAN+rVV10's value.", "zero_point_term_to_add_eV": {"r²SCAN+rVV10": -0.07}}, {"quantity": "adsorption energy", "definition": "The energy of the path's start less that of the reactants apart. It's negative where the gas binds, before it reacts. Only places near the reacting sites were searched.", "eV": {"r²SCAN+rVV10": -0.81, "HSE06-D3(BJ)": -0.93, "rev-vdW-DF2": -0.62, "RPBE": -0.15, "ωB97M-V": -0.77}, "agreement": "The slab's 4 methods with dispersion agree on the sign, and span 0.31 eV, or 38% of r²SCAN+rVV10's value. RPBE, without dispersion, has the same sign as r²SCAN+rVV10.", "zero_point_term_to_add_eV": {"r²SCAN+rVV10": 0.07}}, {"quantity": "reaction energy", "definition": "The energy of the path's end less that of the reactants apart. It's negative where the step releases energy. The product is the minimum in which this path ends, and may not be the lowest.", "eV": {"r²SCAN+rVV10": 0.23, "HSE06-D3(BJ)": 0.09, "rev-vdW-DF2": 0.33, "RPBE": 0.79, "ωB97M-V": 0.31}, "agreement": "The slab's 4 methods with dispersion agree on the sign, and span 0.24 eV, or 104% of r²SCAN+rVV10's value. RPBE, without dispersion, has the same sign as r²SCAN+rVV10.", "zero_point_term_to_add_eV": {"r²SCAN+rVV10": 0.05}}, {"quantity": "reaction energy to the lowest product found", "definition": "The same equation's energy, to the lowest product of a separate search over sites and conformers, which a learned potential proposed and DFT relaxed. No path to that product was calculated. This case's series take this value. Its route or site, before it relaxed: PH₂ goes to a surface As atom and H to the other. In it As4 is bonded to H126, Ga14 and Ga13; As6 is bonded to P125, Ga17 and Ga16; P125 is bonded to H128, H127 and As6; H126 is bonded to As4.", "eV": {"r²SCAN+rVV10": -0.42, "HSE06-D3(BJ)": -0.6, "rev-vdW-DF2": -0.28, "RPBE": 0.3, "ωB97M-V": -0.5}, "agreement": "The slab's 4 methods with dispersion agree on the sign, and span 0.32 eV, or 76% of r²SCAN+rVV10's value. RPBE, without dispersion, has the opposite sign to r²SCAN+rVV10."}], "rate_constants": {"about": "log₁₀ of rates in s⁻¹ over one saddle at one site, by harmonic transition-state theory. Each takes its method's energies, and r²SCAN+rVV10's quantum vibrations of the atoms that the zero-point terms cover, with those under 50 cm⁻¹ raised to that. The spread is that of the methods with dispersion. It isn't the whole error, since tunnelling, other paths, anharmonic motion and the other atoms' entropy are left out. None is given where a barrier is too low for the theory, or from a molecule that the method binds by under 3kT. They haven't been checked against measurements, and aren't rates of growth or etching.", "tables": [{"of": "From the gas over saddle 2. It's for a free site and an ideal gas at 1 Torr, and holds while adsorbed molecules mostly desorb again. None is given where they would mostly fill the site.", "rates": [{"celsius": 400, "log10_per_second": {"r²SCAN+rVV10": -4.1, "HSE06-D3(BJ)": -3.4, "rev-vdW-DF2": -4.1, "RPBE": -7.6, "ωB97M-V": -6.0}, "spread_in_decades": 2.6}, {"celsius": 550, "log10_per_second": {"r²SCAN+rVV10": -2.8, "HSE06-D3(BJ)": -2.3, "rev-vdW-DF2": -2.9, "RPBE": -5.8, "ωB97M-V": -4.5}, "spread_in_decades": 2.2}, {"celsius": 700, "log10_per_second": {"r²SCAN+rVV10": -2.0, "HSE06-D3(BJ)": -1.5, "rev-vdW-DF2": -2.0, "RPBE": -4.4, "ωB97M-V": -3.3}, "spread_in_decades": 1.8}]}, {"of": "From the path's start over saddle 2. The molecule can desorb instead, so this doesn't rank gases by how readily they react.", "rates": [{"celsius": 400, "log10_per_second": {"r²SCAN+rVV10": 0.7, "HSE06-D3(BJ)": 0.4, "rev-vdW-DF2": 2.0, "RPBE": null, "ωB97M-V": -1.0}, "spread_in_decades": 3.0}, {"celsius": 550, "log10_per_second": {"r²SCAN+rVV10": 2.8, "HSE06-D3(BJ)": 2.6, "rev-vdW-DF2": 3.9, "RPBE": null, "ωB97M-V": 1.4}, "spread_in_decades": 2.5}, {"celsius": 700, "log10_per_second": {"r²SCAN+rVV10": 4.3, "HSE06-D3(BJ)": 4.1, "rev-vdW-DF2": 5.2, "RPBE": null, "ωB97M-V": 3.1}, "spread_in_decades": 2.1}]}, {"of": "Backwards from intermediate 2 over saddle 1.", "rates": [{"celsius": 400, "log10_per_second": {"r²SCAN+rVV10": 5.0, "HSE06-D3(BJ)": 4.4, "rev-vdW-DF2": 5.5, "RPBE": 5.6, "ωB97M-V": 2.0}, "spread_in_decades": 3.5}, {"celsius": 550, "log10_per_second": {"r²SCAN+rVV10": 6.4, "HSE06-D3(BJ)": 5.9, "rev-vdW-DF2": 6.9, "RPBE": 6.9, "ωB97M-V": 4.0}, "spread_in_decades": 2.9}, {"celsius": 700, "log10_per_second": {"r²SCAN+rVV10": 7.4, "HSE06-D3(BJ)": 7.0, "rev-vdW-DF2": 7.8, "RPBE": 7.8, "ωB97M-V": 5.4}, "spread_in_decades": 2.4}]}]}, "notes": ["Where two minima follow each other on the path, the saddle between them wasn't located. They can differ in conformation or in bonding."], "states": {"about": "All of these are r²SCAN+rVV10's, unless a key names another method. An atom's number is its place in the cell, and a bonded neighbour is any atom within about 1.3 times the sum of the covalent radii, which at a saddle can be a mere contact. Energies count from the surface before the step, with any arriving gas far away. An imaginary wavenumber is from DFT's curvature along a direction that the optimiser's model gave, so its size is a lower limit. Stiff vibrations are the harmonic ones above 1300 cm⁻¹, of the atoms around the reacting bonds alone. Bader's charges are left out where their basins were doubtful, and on a slab with covalent bonds between like atoms, where their signs can mislead. Löwdin's are on another scale, and are too positive by the electrons that their orbitals miss, as their mean shows. A slab's gap and edges are those of the whole thin slab at its k-points, surface states and underside included, so they aren't the material's own. Those points omit Γ, so they can overstate even the slab's gap, and serve only to compare states. Where a molecule has no bound empty level, its LUMO is a state of its box. The dipole is the whole cell's, and is positive where its positive end is on top.", "in_order": [{"state": "the surface before the step", "is": "a minimum", "lengths_Å": {"As4–As6": 2.51}, "bonded_neighbours_Å": {"As4": "Ga14 2.39, Ga13 2.52, As6 2.51", "As6": "Ga17 2.39, Ga16 2.52, As4 2.51"}, "loewdin_charges_e": {"As4": -0.03, "As6": -0.03, "mean of all atoms": 0.03}, "gap_eV": {"r²SCAN+rVV10": 1.57, "HSE06-D3(BJ)": 2.01}, "band_edges_from_the_vacuum_eV": {"r²SCAN+rVV10": {"highest_filled": -5.35, "lowest_empty": -3.77}, "HSE06-D3(BJ)": {"highest_filled": -5.56, "lowest_empty": -3.55}}, "dipole_e_Å": -0.84}, {"state": "the arriving gas", "is": "a molecule of PH₃", "lengths_Å": {"P125–H126": 1.42}, "stiff_vibrations_per_cm": [2395, 2403, 2405], "bonded_neighbours_Å": {"P125": "H126 1.42, H127 1.42, H128 1.42", "H126": "P125 1.42"}, "loewdin_charges_e": {"P125": 0.06, "H126": 0.04, "mean of all atoms": 0.05}, "homo_lumo_gap_eV": {"r²SCAN+rVV10": 6.77, "HSE06-D3(BJ)": 6.92}}, {"state": "the path's start", "is": "a minimum", "energy_eV": -0.81, "lengths_Å": {"P125–As4": 4.77, "H126–As6": 3.74, "P125–H126": 1.41, "As4–As6": 2.51}, "stiff_vibrations_per_cm": [2406, 2452, 2468], "bonded_neighbours_Å": {"As4": "Ga14 2.39, Ga13 2.53, As6 2.51", "As6": "Ga17 2.43, Ga16 2.49, As4 2.51", "P125": "H128 1.41, H126 1.41, H127 1.41, Ga17 2.50", "H126": "P125 1.41"}, "loewdin_charges_e": {"As4": -0.05, "As6": -0.09, "P125": 0.36, "H126": 0.07, "mean of all atoms": 0.03}, "gap_eV": {"r²SCAN+rVV10": 1.59, "HSE06-D3(BJ)": 2.03}, "dipole_e_Å": -0.53, "other_bonds_since_the_reactants": "Ga17–P125 formed"}, {"state": "saddle 1", "is": "a saddle", "energy_eV": 0.36, "lengths_Å": {"P125–As4": 4.3, "H126–As6": 1.82, "P125–H126": 1.74, "As4–As6": 2.49}, "angles_deg": {"H126–P125–As4": 49, "As6–As4–P125": 45, "P125–H126–As6": 122, "As4–As6–H126": 104}, "imaginary_wavenumber_per_cm": 882, "stiff_vibrations_per_cm": [2316, 2442], "bonded_neighbours_Å": {"As4": "Ga14 2.40, Ga13 2.52, As6 2.49", "As6": "H126 1.82, Ga17 2.48, Ga16 2.52, As4 2.49", "P125": "H128 1.41, H127 1.43, H126 1.74, Ga17 2.37", "H126": "P125 1.74, As6 1.82"}, "loewdin_charges_e": {"As4": -0.04, "As6": -0.02, "P125": 0.11, "H126": 0.07, "mean of all atoms": 0.03}, "gap_eV": {"r²SCAN+rVV10": 1.58, "HSE06-D3(BJ)": 2.01}, "dipole_e_Å": -0.65, "other_bonds_since_the_reactants": "Ga17–P125 formed"}, {"state": "intermediate 1", "is": "a minimum", "energy_eV": -0.71, "lengths_Å": {"P125–As4": 4.91, "H126–As6": 1.51, "P125–H126": 3.76, "As4–As6": 2.48}, "other_bonds_since_the_reactants": "Ga17–P125 formed"}, {"state": "intermediate 2", "is": "a minimum", "energy_eV": -0.73, "lengths_Å": {"P125–As4": 4.79, "H126–As6": 1.51, "P125–H126": 3.86, "As4–As6": 2.48}, "stiff_vibrations_per_cm": [2188, 2356, 2365], "bonded_neighbours_Å": {"As4": "Ga14 2.40, Ga13 2.53, As6 2.48", "As6": "H126 1.51, As4 2.48, Ga16 2.50, Ga17 2.50", "P125": "H128 1.42, H127 1.42, Ga17 2.33", "H126": "As6 1.51"}, "loewdin_charges_e": {"As4": -0.04, "As6": 0.16, "P125": -0.05, "H126": 0.04, "mean of all atoms": 0.03}, "gap_eV": {"r²SCAN+rVV10": 1.56, "HSE06-D3(BJ)": 2.0}, "dipole_e_Å": -0.71, "other_bonds_since_the_reactants": "Ga17–P125 formed"}, {"state": "saddle 2", "is": "a saddle", "energy_eV": 0.8, "lengths_Å": {"P125–As4": 2.81, "H126–As6": 1.51, "P125–H126": 3.28, "As4–As6": 2.46}, "angles_deg": {"H126–P125–As4": 59, "As6–As4–P125": 74, "P125–H126–As6": 72, "As4–As6–H126": 96}, "imaginary_wavenumber_per_cm": 175, "stiff_vibrations_per_cm": [2178, 2372, 2412], "bonded_neighbours_Å": {"As4": "Ga14 2.40, As6 2.46, P125 2.81", "As6": "H126 1.51, Ga17 2.45, Ga16 2.49, As4 2.46", "P125": "H127 1.42, H128 1.42, Ga17 2.38, As4 2.81", "H126": "As6 1.51"}, "loewdin_charges_e": {"As4": 0.09, "As6": 0.15, "P125": 0.1, "H126": 0.04, "mean of all atoms": 0.03}, "gap_eV": {"r²SCAN+rVV10": 1.3, "HSE06-D3(BJ)": 1.7}, "dipole_e_Å": -0.48, "other_bonds_since_the_reactants": "Ga13–Ga14 and Ga17–P125 formed, and As4–Ga13 parted"}, {"state": "the path's end", "is": "a minimum", "energy_eV": 0.23, "lengths_Å": {"P125–As4": 2.33, "H126–As6": 1.51, "P125–H126": 3.5, "As4–As6": 2.49}, "stiff_vibrations_per_cm": [2176, 2391, 2417], "bonded_neighbours_Å": {"As4": "P125 2.33, As6 2.49, Ga14 2.59", "As6": "H126 1.51, Ga17 2.45, Ga16 2.55, As4 2.49", "P125": "H127 1.41, H128 1.41, As4 2.33, Ga17 2.44", "H126": "As6 1.51"}, "loewdin_charges_e": {"As4": 0.02, "As6": 0.13, "P125": 0.31, "H126": 0.04, "mean of all atoms": 0.03}, "gap_eV": {"r²SCAN+rVV10": 1.39, "HSE06-D3(BJ)": 1.83}, "dipole_e_Å": -0.35, "other_bonds_since_the_reactants": "Ga13–Ga14 and Ga17–P125 formed, and As4–Ga13 parted"}]}, "structures": {"about": "Positions in Å of the reacting groups and the atoms that hold them, with the vacuum along +z. The slab is periodic in its plane, so two bonded atoms may be printed a cell apart. The minima and saddles are r²SCAN+rVV10's.", "the path's start": "As4 8.02 6.73 15.61; As6 7.99 9.24 15.61; Ga13 6.07 6.19 14.10; Ga14 9.46 6.13 13.80; Ga16 6.07 9.77 14.12; Ga17 9.70 9.82 13.98; P125 11.65 9.82 15.53; H126 11.33 10.53 16.71; H127 12.93 10.35 15.24; H128 11.99 8.58 16.09", "saddle 1": "As4 8.03 6.68 15.59; As6 7.98 9.16 15.42; Ga13 6.06 6.18 14.10; Ga14 9.49 6.12 13.78; Ga16 5.94 9.81 14.09; Ga17 9.86 9.83 13.96; P125 10.95 9.80 16.06; H126 9.29 9.71 16.56; H127 12.27 10.28 16.35; H128 11.20 8.42 16.21", "saddle 2": "As4 8.82 7.23 15.99; As6 8.00 9.40 15.18; Ga13 6.39 6.13 14.08; Ga14 9.18 6.22 13.85; Ga16 5.87 9.80 13.96; Ga17 10.07 9.89 13.97; P125 11.04 8.95 15.93; H126 8.03 10.11 16.52; H127 11.09 9.99 16.89; H128 12.42 8.63 15.88", "the path's end": "As4 9.35 7.58 16.26; As6 8.10 9.51 15.31; Ga13 6.38 6.09 13.95; Ga14 8.94 6.27 14.06; Ga16 5.93 9.79 14.00; Ga17 9.97 9.95 13.79; P125 11.18 8.88 15.62; H126 8.19 10.48 16.47; H127 11.55 9.65 16.75; H128 12.35 8.09 15.46"}, "run_times": ["relaxations with the learned potential PET-MAD and D3(BJ) (124 atoms): 31 s on 8 vCPUs (AMD EPYC).", "search for the step's paths with the learned potential PET-MAD and D3(BJ) (128 atoms): 2,288 s on 16 vCPUs (AMD EPYC).", "r²SCAN+rVV10 relaxation in our DFT code, with the learned potential PET-MAD choosing the steps, 4 runs (124 to 128 atoms): 70 to 114 s each on 16 vCPUs (AMD EPYC).", "r²SCAN+rVV10 single point in our DFT code, with a search for lower electronic states, 10 runs (124 to 128 atoms): 188 to 638 s each on 16 vCPUs (AMD EPYC, Intel Xeon, Intel Xeon 6975P-C).", "r²SCAN+rVV10 relaxation of a molecule in our DFT code, with the learned potential PET-MAD choosing the steps, 2 runs (4 atoms): 12 to 22 s each on 8 vCPUs (AMD EPYC).", "r²SCAN+rVV10 single point of a molecule in our DFT code, with a search for lower electronic states (4 atoms): 16 s on 8 vCPUs (AMD EPYC).", "r²SCAN+rVV10 search for saddles and their ends in our DFT code, with the learned potential PET-MAD choosing the steps (128 atoms): 2,377 s on 16 vCPUs (AMD EPYC).", "search for the lowest product with the learned potential PET-MAD and D3(BJ) (128 atoms): 323 s on 16 vCPUs (Intel Xeon).", "rev-vdW-DF2 single point in our DFT code, with a search for lower electronic states, 3 runs (124 to 128 atoms): 120 to 336 s each on 16 vCPUs (AMD EPYC, Intel Xeon).", "RPBE single point in our DFT code, with a search for lower electronic states, 3 runs (124 to 128 atoms): 113 to 327 s each on 16 vCPUs (AMD EPYC).", "a run of our DFT code that needed more memory, 6 runs (128 atoms): 395 to 5,807 s each on 16 vCPUs (AMD EPYC, Intel Xeon).", "HSE06-D3(BJ) single point in our DFT code, with a search for lower electronic states (128 atoms): 39 s on one H100.", "ωB97M-V single point in our DFT code, with a search for lower electronic states, 2 runs (124 to 128 atoms): 102 to 115 s each on one H100.", "rev-vdW-DF2 single point of a molecule in our DFT code, with a search for lower electronic states (4 atoms): 9 s on 8 vCPUs (AMD EPYC).", "RPBE single point of a molecule in our DFT code, with a search for lower electronic states (4 atoms): 6 s on 8 vCPUs (AMD EPYC).", "HSE06-D3(BJ) single point of a molecule in our DFT code, with a search for lower electronic states (4 atoms): 10 s on 8 vCPUs (AMD EPYC).", "ωB97M-V single point of a molecule in our DFT code, with a search for lower electronic states (4 atoms): 29 s on 8 vCPUs (AMD EPYC).", "HSE06-D3(BJ) single point in our DFT code, with a search for lower electronic states (124 atoms): 36 s on one H200.", "rev-vdW-DF2 single points on 4 structures in our DFT code, with a search for lower electronic states (128 atoms): 3,995 s on 16 vCPUs (Intel Xeon).", "RPBE single points on 4 structures in our DFT code, with a search for lower electronic states (128 atoms): 663 s on 16 vCPUs (AMD EPYC).", "HSE06-D3(BJ) single points on 4 structures in our DFT code, with a search for lower electronic states (128 atoms): 6,198 s on 32 vCPUs (Intel Xeon).", "ωB97M-V single points on 4 structures in our DFT code, with a search for lower electronic states (128 atoms): 19,218 s on 32 vCPUs (Intel Xeon).", "r²SCAN+rVV10 force constants by finite differences in our DFT code, 6 runs (124 to 128 atoms): 1,060 to 7,276 s each on 16 vCPUs (AMD EPYC, Intel Xeon, Intel Xeon 6975P-C).", "r²SCAN+rVV10 force constants by finite differences in our DFT code (4 atoms): 36 s on 8 vCPUs (AMD EPYC).", "HSE06-D3(BJ) single point in our DFT code, with a search for lower electronic states (128 atoms): 857 s on 32 vCPUs (AMD EPYC).", "ωB97M-V single point in our DFT code, with a search for lower electronic states (128 atoms): 3,361 s on 32 vCPUs (Intel Xeon)."]}